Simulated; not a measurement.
{"formula": "Rb2Zn3(P2O7)2", "space_group": "P2_1", "property": "orbital make-up of the electronic states", "method": {"name": "r²SCAN, with Löwdin's projections of the states", "program": "our DFT code", "known_error": "In our tests on 61 crystals, our DFT code and VASP agreed within 0.05 eV on a centre and 1 point on a share nine times in ten, but another choice of orbitals often changes a share by 10 to 60% of itself, and typically moves a centre by 0.1 eV, or by 0.3 for an early metal's d and 0.7 for a metal's p."}, "notes": ["Our DFT code projects the states on free atoms' orbitals, made orthogonal by Löwdin's method, and our own script averages over energy, so counts and shares are approximate.", "A shell's centre is the mean energy of the middle 80% of its filled states, over all its element's atoms, and its marks are the means around their 10% and 90% points. Its count includes its share of the bonds, so a formally empty shell has one too.", "What a shell has below the lowest energy that is counted, as in the 2s bands of N, O and F, is left out, so its count can be short.", "In our tests against measurement (in arXiv:1505.05245 and arXiv:2007.11150), r²SCAN put the d states of Zn and Cd 1.6 to 3.2 eV too high.", "Energies are from the valence-band top, and states are counted down to −12 eV, or −17 for Rb 4p and Zn 3d. A shell may have gaps between its marks, so its centre is a mean and needn't be a level. Weight in a distant band can pull a mark far out, and the centre too.", "The shares of the highest filled and the lowest empty state are means over any states that are degenerate with them. Those within 0.3 eV can differ, since a flatter band nearby can outweigh that state.", "These states are calculated without spin–orbit coupling, which would split Rb 4p.", "The remaining notes are on the crystal's structure and ground state.", "The gap in r²SCAN is typically 20 to 30% too narrow, by our tests."], "caution": "Some of these results are doubtful; see the notes after them.", "values": {"filled_shells": {"Rb 4p": {"electrons_per_atom": 6.0, "centre_eV": -8.35, "lower_mark_eV": -8.6, "upper_mark_eV": -7.9}, "Zn 3d": {"electrons_per_atom": 9.9, "centre_eV": -3.71, "lower_mark_eV": -5.4, "upper_mark_eV": -1.6}, "P 3p": {"electrons_per_atom": 1.1, "centre_eV": -5.11, "lower_mark_eV": -8.6, "upper_mark_eV": -2.2}, "O 2p": {"electrons_per_atom": 5.1, "centre_eV": -2.81, "lower_mark_eV": -6.7, "upper_mark_eV": -0.4}}, "shares_within_0.3_eV_of_the_valence_band_top_percent": {"O 2p": 90, "Zn 3d": 8, "the rest": 1}, "shares_within_0.3_eV_of_the_conduction_band_bottom_percent": {"O 2p": 5, "the rest": 95}, "shares_of_the_highest_filled_state_percent": {"O 2p": 90, "Zn 3d": 8, "the rest": 1}, "shares_of_the_lowest_empty_state_percent": {"O 2p": 3, "the rest": 97}}, "structure": {"cell": {"a": 7.206, "b": 7.232, "c": 13.242, "beta": 92.36}, "sites": [["Rb", "2a", 0.0531, 0, 0.082], ["Rb", "2a", 0.3886, 0.2571, 0.5919], ["Zn", "2a", 0.208, 0.6339, 0.2369], ["Zn", "2a", 0.2087, 0.7519, 0.5976], ["Zn", "2a", 0.4522, 0.6637, 0.8862], ["P", "2a", 0.1121, 0.9773, 0.3922], ["P", "2a", 0.1656, 0.9653, 0.8087], ["P", "2a", 0.3644, 0.2674, 0.3161], ["P", "2a", 0.4344, 0.2396, 0.8882], ["O", "2a", 0.0045, 0.0699, 0.8528], ["O", "2a", 0.0859, 0.5159, 0.5774], ["O", "2a", 0.1217, 0.864, 0.2969], ["O", "2a", 0.1255, 0.9192, 0.6985], ["O", "2a", 0.1867, 0.183, 0.3693], ["O", "2a", 0.2229, 0.8037, 0.8765], ["O", "2a", 0.2375, 0.9039, 0.4783], ["O", "2a", 0.3423, 0.101, 0.8045], ["O", "2a", 0.3382, 0.4231, 0.8671], ["O", "2a", 0.3441, 0.4755, 0.3315], ["O", "2a", 0.3502, 0.2128, 0.2055], ["O", "2a", 0.3609, 0.7415, 0.1333], ["O", "2a", 0.3928, 0.1606, 0.991], ["O", "2a", 0.469, 0.6854, 0.6257]], "relaxed_in": "r²SCAN", "starting_structure": "a measured one from the Crystallography Open Database"}, "ground_state": {"method": "r²SCAN", "program": "our DFT code", "energy_above_hull_meV_per_atom": 0, "magnetic_order": "none"}, "notes_on_the_results": {"notes": ["The highest energy at which Rb 4p holds most of the states is −8.11 eV, and the next band begins 0.30 eV above that.", "The rest of the states lies in shells that aren't named, such as most elements' outer s, or in no orbital, as between the atoms. At the conduction-band bottom it is so large that the named shells are a poor description. Most metals' empty p shells aren't projected on, so their neighbours' counts and shares take in part of that weight."]}, "run_times": {"this_property": ["Our DFT code, r²SCAN single point with density of states (46 atoms, 48 k-points, 320-point k-mesh for the density of states): 5.2 min on 16 vCPUs (AMD EPYC)."]}}